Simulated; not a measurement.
{"formula": "SiB6", "space_group": "Pm-3m", "property": "the elastic constants, and the bulk, shear and Young's moduli, in a hybrid", "method": {"name": "small strains in a hybrid, starting from the crystal as relaxed in r²SCAN0", "program": "dft", "run_in": "r²SCAN0", "as_run": ["The DFT code strained the relaxed crystal in r²SCAN0. Its stresses aren't corrected for its coarse k-mesh, since r²SCAN's gap is so narrow that a strain may close it."], "by_quantity": ["elastic constant C₁₁, elastic constant C₁₂, elastic constant C₁₃, elastic constant C₃₃, elastic constant C₄₄, elastic constant C₆₆: r²SCAN0; from a calculation that gave no moduli"], "in_general": "The crystal is strained slightly along each independent direction, in the hybrid that relaxed it and its own magnetic order. Each cell's atoms are relaxed on a coarse k-mesh, and r²SCAN's change of stress on a fine one corrects for that, except in a magnetic or correlated insulator, or where a strain nearly closes r²SCAN's gap. The moduli are Hill's means at 0 K. The DFT code relaxes the crystal and each strained cell's atoms, and gives the stresses. Our own scripts combine them and fit the constants."}, "caution": "Some of these results are doubtful; see the notes after them.", "structure": {"cell": {"a": 4.112}, "sites": [["Si", "1a", 0, 0, 0], ["B", "6f", 0.2008, 0.5, 0.5]], "relaxed_in": "r²SCAN0", "starting_structure": "a calculated one from the Materials Project"}, "values": {"bulk_modulus_in_GPa": null, "shear_modulus_in_GPa": null, "Young's_modulus_in_GPa": null}, "notes_on_the_results": {"notes": ["The DFT code strained the relaxed crystal in r²SCAN0. Its stresses aren't corrected for its coarse k-mesh, since r²SCAN's gap is so narrow that a strain may close it.", "Elastic constants in GPa (atoms relaxed under strains of about 1%): C₁₁ = 443, C₁₂ = 21.3, C₄₄ = −13.7.", "The crystal is mechanically unstable, and has no moduli: the strain ε₆ lowers its energy."], "on_the_method": {"caveats": ["The crystal is mechanically unstable, and has no moduli: the strain ε₆ lowers its energy.", "This cubic structure comes from an early report, and calculations find it mechanically unstable. Real SiB₆ is a far larger, disordered orthorhombic crystal."]}}, "run_times": {"this_calculation": ["r²SCAN0 relaxation in a fixed cell for the elastic constants, 3 runs (7 atoms, 108 k-points): from 5 s (3 steps) to 8 s (4 steps) on 16 vCPUs, summing to 19 s."]}}